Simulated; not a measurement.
{"formula": "BaPd2Sn2", "space_group": "C2/m", "property": "Mössbauer parameters", "of": {"nucleus": "119Sn"}, "method": {"name": "r²SCAN", "program": "dft", "known_error": "In our tests its isomer shifts missed 27 measured ones by 0.12 mm/s on average, and its splittings were typically a quarter off, and too large for tin(II)."}, "notes": ["The parameters are for atoms at rest. Velocities are for the γ ray of 23.87 keV. The splitting has the sign of eQVzz, for the excited level's tabulated quadrupole moment Q of −132 mb (Stone, IAEA, INDC(NDS)-0833, 2021).", "The isomer shift is against CaSnO₃ or SnO₂, from the density at the nucleus by a straight line that is fitted to the measured shifts of 27 sites. How well it ranks similar crystals hasn't been tested.", "Spin–orbit coupling is left out, which can move the gradients at and beside Sn. In our tests it moved some heavy elements' by next to nothing, and Bi's in Bi₂Se₃ by over half."], "caution": "The crystal's structure or ground state is in some doubt; see the notes after the results.", "structure": {"cell": {"a": 11.585, "b": 4.746, "c": 4.94, "beta": 111.14}, "sites": [["Ba", "2a", 0, 0, 0], ["Pd", "4i", 0.2493, 0, 0.8135], ["Sn", "4i", 0.3518, 0, 0.3946]], "relaxed_in": "r²SCAN", "starting_structure": "a calculated one, made by putting other elements into a structure from the Materials Project or the Crystallography Open Database and relaxing it with the learned potential PET-OMat"}, "values": {"sites": {"Sn": {"isomer_shift_mm_per_s": 2.0, "quadrupole_splitting_mm_per_s": -1.21, "Vzz_1e21_V_per_m2": 14.6, "asymmetry": 0.16, "Vzz_axis": "along a"}}}, "ground_state": {"method": "r²SCAN", "program": "dft", "energy_above_hull_meV_per_atom": 7, "magnetic_order": "none"}, "notes_on_the_results": {"notes": ["By Löwdin's projections, Sn's valence shell holds 1.43 s and 2.72 p electrons, of which the p orbital along the axis of Vzz holds 0.81 electrons, and the two across it 0.96 each on average. These counts move charge from anions to cations, so they compare only between sites with like neighbours, and to about 0.03 electron. In our tests an imbalance of under 0.2 electron followed the gradient poorly. In a few test crystals an s electron was worth about +3.6 mm/s of shift, and a p electron −0.4.", "The remaining notes are on the crystal's structure and ground state.", "The crystal lies 7 meV per atom above another structure of this formula, one from OQMD in space group P2_1/m."]}, "run_times": {"this_property": ["r²SCAN single point with electric field gradients, 2 runs (5 atoms): 17 s (1,620 k-points) and 25 s (3,456 k-points) on 16 vCPUs (AMD EPYC).", "r²SCAN single point (5 atoms, 768 k-points): 38 s on 4 vCPUs (AMD EPYC).", "Together these used 14 vCPU-minutes."]}}